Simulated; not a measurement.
{"formula": "Ca2Pt2Al3", "space_group": "C2/m", "property": "electric field gradients and quadrupole couplings", "method": {"name": "r²SCAN", "program": "dft", "known_error": "These runs use's own PAW data, which differ from the ground state's."}, "notes": ["The gradients are for atoms at rest. Vzz is the tensor's principal value of largest size. A coupling is the size of eQVzz/h, for the isotope's tabulated quadrupole moment Q (Stone, IAEA, INDC(NDS)-0833, 2021). A site's number counts its element's sites in the structure's order.", "Spin–orbit coupling is left out, which can move the gradients at and beside Pt. In our tests it moved some heavy elements' by next to nothing, and Bi's in Bi₂Se₃ by over half.", "We haven't compared a gradient at Pt with measurement, so the known error doesn't cover it."], "caution": "Some of these results are doubtful; see the notes after them.", "values": {"sites": {"Ca": {"Vzz_1e21_V_per_m2": -4.01, "asymmetry": 0.44, "isotope": "43Ca", "quadrupole_coupling_size_MHz": 3.95, "highest_NQR_line_MHz": 0.83}, "Pt": {"Vzz_1e21_V_per_m2": 22.0, "asymmetry": 0.52, "Vzz_axis": "at 79° to its shortest bond (to Al)"}, "Al1": {"Vzz_1e21_V_per_m2": 5.06, "asymmetry": 0.74, "isotope": "27Al", "quadrupole_coupling_size_MHz": 17.9, "highest_NQR_line_MHz": 4.96}, "Al2": {"Vzz_1e21_V_per_m2": 2.82, "asymmetry": 0.6, "isotope": "27Al", "quadrupole_coupling_size_MHz": 9.99, "highest_NQR_line_MHz": 2.83}}}, "structure": {"cell": {"a": 10.672, "b": 4.158, "c": 7.207, "beta": 117.89}, "sites": [["Ca", "4i", 0.3578, 0, 0.2279], ["Pt", "4i", 0.3711, 0, 0.791], ["Al", "2a", 0, 0, 0], ["Al", "4i", 0.1501, 0, 0.4385]], "relaxed_in": "r²SCAN", "starting_structure": "a calculated one from the Alexandria database"}, "ground_state": {"method": "r²SCAN", "program": "dft", "energy_above_hull_meV_per_atom": 10, "magnetic_order": "none"}, "notes_on_the_results": {"notes": ["By Löwdin's projections in the DFT code, Pt's d orbitals hold 9.06 electrons, and dxy + dx²−y² − (dxz + dyz)/2 − dz² is −0.11, with z along the axis of Vzz. These counts move charge from anions to cations, so they compare only between sites with like neighbours, and to about 0.03 electron. A positive imbalance makes Vzz more positive, but uneven p orbitals, which aren't counted, often outweigh it.", "The gradient at Pt is what is left of large parts that cancel.", "At Ca, Al1 and Al2, a coarser mesh of k-points may change the gradient by up to a quarter, or by 0.04 × 10²¹ V/m² where it is small."]}, "run_times": {"this_property": ["r²SCAN single point with electric field gradients (7 atoms, 2,916 k-points): 86 s on 4 vCPUs (Intel Xeon).", "r²SCAN single point with electric field gradients on a coarser k-mesh as a check (7 atoms, 1,323 k-points): 85 s on 4 vCPUs (Intel Xeon).", "r²SCAN single point (7 atoms, 672 k-points): 9 s on 16 vCPUs (AMD EPYC).", "Together these used 14 vCPU-minutes."]}}